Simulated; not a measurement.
{"material": "AlN with Lu on 16.7% of the cation sites, as a (0001) film at 0% biaxial strain", "series": ["AlN with 8 X on cation sites, in a cell of 48 formula units, as a film at 0% strain: the element X changes", "AlN with n Lu on cation sites, in a cell of 48 formula units, as a film at 0% strain: the number n changes", "AlN with 8 Lu on cation sites, in a cell of 48 formula units, as a film: the strain changes"], "method": "Plane-wave PAW DFT in our DFT code, with static nuclei, in a neutral periodic cell of 48 formula units, Al40Lu8N48. Structures were searched with the learned potential PET-MAD, which also proposed the steps, and relaxed on r²SCAN+rVV10's forces at the k-point (¼, ¼, ¼). Values in r²SCAN, PBEsol and LDA are each relaxed again in that functional, on its own lattice, and HSE06's are single points on the r²SCAN+rVV10 structures. Energies, gaps and charges are taken on four k-points that include Γ, after a search for lower electronic states, which also tries spin in the main method, and in the others if the gap is narrow. A gap is between the last filled and the first empty level there, a defect's included. The smooth cutoff is centred at 570 eV, or 510 eV in HSE06. The film is a bulk cell with no surfaces, whose plane is held at this strain from the same composition's stress-free wurtzite phase (positive is tensile). Its height is free. The cations are in one fixed quasi-random arrangement. Coordinations are Hoppe's effective ones, with their weighted bond lengths. The dopants' and vacancies' sites aren't searched again in the reversed state, so it can differ in energy. Uniform reversal is a climbing elastic band on which the columns of atoms along c are held in step. The atoms are otherwise free. A barrier is its top over the starting state. That top wasn't tested for a second unstable direction, so a lower way may lie beside it. The polarisation is half the charge that a reversal moves along c, by Berry phases. Those phases, and the images' and the reversed state's energies, are at (¼, ¼, ¼). The steepest slope is the field along c at which the band's own path would run downhill throughout. Nothing is relaxed in a field, so it only estimates the intrinsic coercive field. Real films switch by nuclei and moving walls, at lower fields. The free path holds no atoms, and its barrier depends on the cell's size. It was searched with PET-MAD, on which its way between the saddles rests. The other methods have only the saddle that is highest in the main one.", "known_errors": ["The checks against measurements give mean differences, for r²SCAN+rVV10 unless another method is named. Our marks were set beforehand. A value's is in brackets, and changes between compositions or stresses have to be within 50% of their size, with 80% going the right way.", "The polarisation, against the remanent one of AlScN, AlBN, AlYN, AlGdN, GaScN and ZnMgO films: 7% off on 15 values (mark 10%); the changes are 37% off; 6 of 6 go the right way. This met our marks.", "The steepest slope of a uniform reversal's energy against its polarisation, in stress-free cells, against alloy films' coercive fields: 4.0 times as large on 9 values (mark 50%). This missed our marks. In clamped AlScN it's 6 times. Films switch by nuclei and moving walls.", "That slope's relative changes, against those of coercive fields: the changes are 39% off; 12 of 14 go the right way. This met our marks.", "Barriers have no measured values. Other dopants weren't checked, nor the effects of vacancies.", "VASP's r²SCAN+rVV10 differs by 1% on 6 barriers (of 228 meV per formula unit on average).", "In undoped crystals, on 24 barriers (of 409 meV per formula unit on average), the differences from the RPA are 3% for r²SCAN+rVV10, 4% for r²SCAN, 8% for PBEsol, 4% for LDA and 2% for HSE06.", "The free path is searched twice, the second time harder, and the lower sound one is kept. ", "Our DFT code warns that the Berry phases' mesh is coarse, but 2×2×4 k-points changed 7 polarisations by 0.2% at most.", "Another quasi-random arrangement of the dopants changed 12 uniform barriers by 4% on average, and 19 meV per formula unit at most."], "starting_state": {"r²SCAN+rVV10": {"a_A": 3.207, "c_A": 5.047, "c_over_a": 1.574, "mean_u": 0.3865, "least_and_most_buckling_of_a_column_A": [0.27, 0.67], "volume_per_cation_site_A3": 22.48, "by_element": {"Al": {"coordination": 4.0, "bond_A": 1.904, "bader_charge_e": 2.49}, "Lu": {"coordination": 4.0, "bond_A": 2.15, "bader_charge_e": 1.93}, "N": {"coordination": 3.8, "bond_A": 1.922, "bader_charge_e": -2.4}}, "mean_stress_in_the_plane_GPa": 0.0}, "gap_eV": {"r²SCAN+rVV10": 4.15, "HSE06": 4.92}}, "uniform_reversal": {"by the layered hexagonal structure": {"motion": "Each buckled layer flattens, and buckles the other way.", "barrier_meV_per_formula_unit": {"r²SCAN+rVV10": 381.4, "r²SCAN": 386.7, "PBEsol": 340.2, "LDA": 345.8, "HSE06": 387.4}, "polarisation_uC_per_cm2": {"r²SCAN+rVV10": 121.9, "r²SCAN": 121.8, "PBEsol": 120.9, "LDA": 122.7}, "steepest_slope_as_a_field_there_and_back_MV_per_cm": {"r²SCAN+rVV10": [32.4, 32.3], "r²SCAN": [32.5, 32.5], "PBEsol": [29.3, 29.3], "LDA": [30.5, 30.3]}, "reversed_state's_energy_meV_per_formula_unit": {"r²SCAN+rVV10": 3.0, "r²SCAN": 2.9, "PBEsol": 2.5, "LDA": 2.6}, "r²SCAN+rVV10": {"anions'_mean_travel_against_the_cations_A": 1.145, "effective_charge_of_an_anion_over_that_travel_e": -2.99, "images": {"charge_switched_uC_per_cm2": [0.0, 7.3, 19.1, 37.8, 62.8, 91.5, 122.2, 153.9, 183.7, 208.6, 225.8, 236.8, 243.8], "energy_meV_per_formula_unit": [0.0, 16.1, 65.7, 149.6, 255.5, 345.7, 381.3, 343.4, 247.6, 141.4, 63.9, 18.3, 3.0], "largest_force_left_eV_per_A": 0.03}}, "top": {"r²SCAN+rVV10": {"a_A": 3.207, "c_A": 4.563, "c_over_a": 1.423, "mean_u": 0.5002, "least_and_most_buckling_of_a_column_A": [-0.01, 0.01], "volume_per_cation_site_A3": 20.32, "by_element": {"Al": {"coordination": 3.4, "bond_A": 1.835, "bader_charge_e": 2.52}, "Lu": {"coordination": 4.4, "bond_A": 2.112, "bader_charge_e": 1.9}, "N": {"coordination": 3.3, "bond_A": 1.855, "bader_charge_e": -2.41}}, "mean_stress_in_the_plane_GPa": -28.2}, "gap_eV": {"r²SCAN+rVV10": 2.59, "HSE06": 3.35}}}}, "lowest_free_path_found": {"search": "PET-MAD relaxed 10 paths, towards 1 reversed state. The one that was kept, by its r²SCAN+rVV10 top, began as the route by the layered hexagonal structure, taken by single columns. It has 20 high summits in PET-MAD, of which r²SCAN+rVV10 refined 1.", "barrier_meV_per_formula_unit": {"r²SCAN+rVV10": 77.0, "r²SCAN": 73.0, "PBEsol": 75.2, "LDA": 78.9, "HSE06": 72.0}, "r²SCAN+rVV10": {"barrier_eV_per_cell": 3.7, "barrier_over_the_lowest_uniform_one": 0.2, "columns_at_the_top": {"under a fifth of the way": 10, "on their way": 1, "over four fifths of the way": 13}}, "top": {"r²SCAN+rVV10": {"a_A": 3.207, "c_A": 5.136, "c_over_a": 1.601, "mean_u": 0.5128, "least_and_most_buckling_of_a_column_A": [-0.7, 0.67], "volume_per_cation_site_A3": 22.87, "by_element": {"Al": {"coordination": 3.9, "bond_A": 1.896, "bader_charge_e": 2.49}, "Lu": {"coordination": 4.0, "bond_A": 2.151, "bader_charge_e": 1.94}, "N": {"coordination": 3.7, "bond_A": 1.914, "bader_charge_e": -2.4}}, "mean_stress_in_the_plane_GPa": -0.6}, "gap_eV": {"r²SCAN+rVV10": 3.63, "HSE06": 4.32}}}, "changes": {"from": "AlN with Lu on 16.7% of the cation sites, stress-free", "the barrier to uniform reversal by the layered hexagonal structure, in meV per formula unit": {"r²SCAN+rVV10": 178.2, "r²SCAN": 173.3, "PBEsol": 177.1, "LDA": 185.4, "HSE06": 182.6, "methods_agree_on_the_sign": "yes"}, "the barrier on the lowest free path found, in meV per formula unit": {"r²SCAN+rVV10": 0.5, "r²SCAN": -0.6, "PBEsol": 1.4, "LDA": 2.0, "HSE06": 0.4, "methods_agree_on_the_sign": "too close to tell"}, "the polarisation that reverses by the layered hexagonal structure, in μC/cm²": {"r²SCAN+rVV10": 0.1, "r²SCAN": 0.1, "PBEsol": 0.1, "LDA": 0.1, "methods_agree_on_the_sign": "too close to tell"}}, "r²SCAN+rVV10_structure_at_the_top_by_the_layered_hexagonal_structure": {"cell_A": [[9.621, 0.0, 0.0], [0.0, 11.11, 0.0], [0.0, 0.0, 9.127]], "fractional_positions": {"Al": "0.0003 0.0030 0.9688; 0.1610 0.2462 0.9676; 0.9980 0.1633 0.2208; 0.1648 0.4083 0.2098; 0.9935 0.0013 0.4747; 0.1559 0.2475 0.4746; 0.9946 0.1668 0.7227; 0.1579 0.4069 0.7302; 0.0055 0.5022 0.9597; 0.1601 0.7567 0.9693; 0.0048 0.6737 0.2152; 0.1623 0.9260 0.2102; 0.9977 0.5036 0.4850; 0.1567 0.7541 0.4725; 0.9963 0.6676 0.7283; 0.1583 0.9237 0.7317; 0.3286 0.0026 0.9700; 0.4997 0.2472 0.9774; 0.3275 0.1719 0.2115; 0.5029 0.4013 0.2179; 0.5054 0.2435 0.4662; 0.3278 0.1646 0.7313; 0.3321 0.4912 0.9697; 0.4977 0.7507 0.9652; 0.4970 0.9284 0.2219; 0.5038 0.7536 0.4786; 0.5024 0.9230 0.7212; 0.8348 0.2543 0.9666; 0.6688 0.1625 0.2298; 0.6736 0.9981 0.4739; 0.8338 0.2503 0.4778; 0.6716 0.1623 0.7141; 0.8398 0.4188 0.7235; 0.6699 0.5010 0.9686; 0.8385 0.7475 0.9654; 0.8402 0.9194 0.2286; 0.6742 0.5015 0.4754; 0.8376 0.7507 0.4800; 0.6743 0.6728 0.7233; 0.8382 0.9155 0.7161", "Lu": "0.3285 0.0046 0.4722; 0.5117 0.4053 0.7246; 0.3247 0.6621 0.2176; 0.3298 0.4861 0.4678; 0.3284 0.6703 0.7228; 0.6708 0.9996 0.9714; 0.8456 0.4169 0.2223; 0.6674 0.6730 0.2217", "N": "0.9994 0.0044 0.2200; 0.1581 0.2460 0.2112; 0.9961 0.1637 0.4782; 0.1394 0.4045 0.4749; 0.9956 0.0048 0.7237; 0.1615 0.2432 0.7312; 0.9939 0.1671 0.9656; 0.1646 0.4115 0.9659; 0.0288 0.5161 0.2173; 0.1525 0.7674 0.2069; 0.0003 0.6651 0.4803; 0.1452 0.9122 0.4719; 0.0030 0.5014 0.7276; 0.1456 0.7638 0.7351; 0.9999 0.6649 0.9636; 0.1649 0.9238 0.9704; 0.3295 0.0072 0.2171; 0.5012 0.2380 0.2195; 0.3290 0.1920 0.4682; 0.5265 0.4042 0.4695; 0.3283 0.9994 0.7255; 0.5001 0.2213 0.7231; 0.3309 0.1685 0.9745; 0.5019 0.4135 0.9715; 0.3354 0.4703 0.2169; 0.4919 0.7715 0.2200; 0.3292 0.6812 0.4727; 0.5159 0.9143 0.4784; 0.3194 0.4844 0.7221; 0.5173 0.7602 0.7240; 0.3301 0.6613 0.9701; 0.4815 0.9121 0.9648; 0.6697 0.9981 0.2265; 0.8338 0.2339 0.2298; 0.6703 0.1625 0.4722; 0.8362 0.4185 0.4785; 0.6741 0.9988 0.7188; 0.8311 0.2536 0.7148; 0.6699 0.1845 0.9719; 0.8402 0.4188 0.9672; 0.6530 0.4905 0.2114; 0.8524 0.7598 0.2306; 0.6681 0.6662 0.4772; 0.8346 0.9158 0.4743; 0.6884 0.5123 0.7325; 0.8362 0.7527 0.7149; 0.6682 0.6706 0.9677; 0.8539 0.9058 0.9707"}}, "run_times": ["one route's r²SCAN+rVV10 relaxations and elastic bands in our DFT code, with starts and steps from PET-MAD (96 atoms): 754 s on 8 vCPUs (Intel Xeon).", "a search for paths with PET-MAD, and its r²SCAN+rVV10 saddles in our DFT code, 2 runs (96 atoms): 2,906 to 7,524 s each on 16 vCPUs (Intel Xeon).", "r²SCAN+rVV10 single points in our DFT code, with a search for lower electronic states and Bader charges (96 atoms): 499 s on 8 vCPUs (Intel Xeon).", "the phases, bands and saddle relaxed again in r²SCAN, in our DFT code, with steps from PET-MAD (96 atoms): 605 s on 8 vCPUs (Intel Xeon).", "r²SCAN single points in our DFT code, with a search for lower electronic states (96 atoms): 66 s on 8 vCPUs (AMD EPYC 9755).", "the phases, bands and saddle relaxed again in PBEsol, in our DFT code, with steps from PET-MAD (96 atoms): 639 s on 8 vCPUs (AMD EPYC).", "PBEsol single points in our DFT code, with a search for lower electronic states (96 atoms): 199 s on 8 vCPUs (Intel Xeon).", "the phases, bands and saddle relaxed again in LDA, in our DFT code, with steps from PET-MAD (96 atoms): 655 s on 8 vCPUs (Intel Xeon).", "LDA single points in our DFT code, with a search for lower electronic states (96 atoms): 52 s on 8 vCPUs (Intel Xeon).", "HSE06 single points in our DFT code, with a search for lower electronic states (96 atoms): 26 s on one H100.", "r²SCAN+rVV10 single points in our DFT code, with a search for lower electronic states and Berry phases (96 atoms): 216 s on 8 vCPUs (Intel Xeon).", "r²SCAN single points in our DFT code, with a search for lower electronic states and Berry phases (96 atoms): 301 s on 8 vCPUs (Intel Xeon).", "PBEsol single points in our DFT code, with a search for lower electronic states and Berry phases (96 atoms): 381 s on 8 vCPUs (Intel Xeon).", "LDA single points in our DFT code, with a search for lower electronic states and Berry phases (96 atoms): 102 s on 8 vCPUs (Intel Xeon)."]}